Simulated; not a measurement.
{"step": "H2O* + I* → HI* + OH*", "face": "Cu(111)", "about": "Part of a network of reactions for the thermal atomic layer deposition of Cu on itself. The slab was cut from the crystal at rev-vdW-DF2's lattice (a = 3.608 Å), and is 6.2 Å thick, with its lowest 50% of atoms held. In rev-vdW-DF2's tests of this slab with Cl, CO and an adatom, a finer k-mesh than the energies' moved an energy of adsorption by up to 0.02 eV (1.4%), a wider cell (where the site was the same) by 0.03 eV (2.2%), and more held layers by 0.04 eV (3.0%), where the percentages are of those energies' mean size.", "method": "Plane-wave PAW DFT in our DFT code. rev-vdW-DF2 made the structures and vibrations, from starts that learned potentials proposed, and r²SCAN+rVV10, optB88-vdW and RPBE are single points on those structures. optB88-vdW is close kin to rev-vdW-DF2, so their agreement shows little, and RPBE has no dispersion, so it binds large fragments too weakly. A star marks what is adsorbed. Each fragment is alone in its cell on a clean face, where a film that grows is crowded and rough. Energies are electronic, with no zero-point energy unless they say so. The slab is Cu64, with its lowest 32 atoms held, in a cell of 0.90 nm² by 22.5 Å, with a dipole correction. Its k-mesh is 2×2 shifted for structures and 4×4 shifted for energies, which are extrapolated from a Gaussian smearing of 0.2 eV. Each energy had a search for lower electronic states. rev-vdW-DF2's also tested for a magnet, and the other methods have spin only where it found one. Wavenumbers are with the slab held still, so by the reduced mass the stretch of a bond to one of its atoms is too low, by up to about half where that atom is much the lighter. Reactants and products are each at their lowest found, and apart, from runs that aren't among those timed here. Atoms count as bonded within 1.22 times the sum of their covalent radii plus 0.1 Å, and hollows of different stacking aren't told apart.", "search": "The learned potential PET-MAD began 18 scans and 40 guesses with the bonds half made, and refined the lowest, which it also tried at 24 other places. Another learned potential climbed from 32 copies of the lowest tops. DFT tried 3 of the lowest paths, and a lower one may exist. Moves between sites and conformers are taken to be faster than the step. One calculator jumped between all these structures, which is the likely cause of any warning on its trajectory's energy.", "known_errors": ["Against 15 barriers of small molecules on Ru, Rh, Ir and NiAl, derived from measurements (three are those of functionals that match molecular beams, one of them RPBE), the mean absolute error was 0.41 eV (46% of the mean size) in rev-vdW-DF2, 0.50 (55%) in r²SCAN+rVV10, 0.35 (39%) in optB88-vdW and 0.16 (18%) in RPBE. On average rev-vdW-DF2 put the 7 from the gas 0.56 eV (77%) too low, the 5 splittings on the surface 0.29 eV (31%) too low and the 3 recombinations 0.28 eV (22%) too high. In rev-vdW-DF2, 29 differences between them of over 0.2 eV (0.87 on average) were 58% off, and 86% had the right sign. So rev-vdW-DF2 missed our pass mark (0.2 eV and 25%, with differences under 50% off and 85% right in sign). RPBE met it. Trends between faces are barely tested. No measured case had a halogen, a precursor or a large ligand, or was on Mo or a silicide.", "A random 162 steps were searched again on PET-MAD alone, about three times as hard and from another seed. In rev-vdW-DF2 its top was over 0.1 eV lower (about 14% of a typical barrier) in 24, and that much higher in 11. Only 10 of the lower ones were converged saddles that lead to the products, and those were at most 0.5 eV lower.", "As a test of the program alone, VASP made r²SCAN+rVV10 single points on the same structures for 1099 steps of smaller fragments without spin. Its barriers differed from our DFT code's by a mean 0.004 eV (0.6% of their mean size), and by at most 0.03."], "outcome": "The top is a saddle that was converged on DFT's forces, with a negative curvature along its mode. DFT relaxations from its two sides gave the structures before and after it. Those could stop at 0.05 eV/Å, so either may be a shelf and no true minimum.", "top_above_the_reactants_eV": {"rev-vdW-DF2": 1.68, "r²SCAN+rVV10": 1.74, "optB88-vdW": 1.62, "RPBE": 1.84, "range": "0.22 eV, 13% of their mean size (0.12 eV without RPBE)"}, "reaction_energy_eV": {"rev-vdW-DF2": 1.6, "r²SCAN+rVV10": 1.65, "optB88-vdW": 1.56, "RPBE": 1.75, "range": "0.19 eV, 12% of their mean size (0.09 eV without RPBE)", "signs": "agree"}, "rates": {"about": "By transition-state theory, at kT/h over the highest in free energy of the top and the two sides, with no tunnelling, diffusion or count of equivalent paths. Where two fragments meet, a constant is per site, and is to be multiplied by both coverages. The adsorbate's atoms vibrate harmonically on a rigid slab, with imaginary modes and those under 50 cm⁻¹ raised to that, which understates the entropy of what is loosely bound.", "°C": [200, 300, 400], "forward": {"rev-vdW-DF2_zero_point_change_to_the_top_eV": -0.16, "rev-vdW-DF2_prefactor_over_the_top_at_300_°C_per_s": "1.3e+12", "log10_rate_constant_per_s": {"rev-vdW-DF2": [-4.1, -1.2, 0.8], "r²SCAN+rVV10": [-4.7, -1.8, 0.3], "optB88-vdW": [-3.5, -0.8, 1.2], "RPBE": [-5.8, -2.6, -0.4], "range": [2.3, 1.8, 1.6], "range_without_RPBE": [1.2, 1.0, 0.9]}}, "backward": {"rev-vdW-DF2_zero_point_change_to_the_top_eV": -0.02, "rev-vdW-DF2_prefactor_over_the_top_at_300_°C_per_s": "4.8e+12", "log10_rate_constant_per_s": {"rev-vdW-DF2": [12.1, 12.2, 12.3], "r²SCAN+rVV10": [12.0, 12.1, 12.2], "optB88-vdW": [12.2, 12.3, 12.4], "RPBE": [12.0, 12.1, 12.2], "range": [0.2, 0.2, 0.2], "range_without_RPBE": [0.2, 0.2, 0.2]}}}, "in_rev-vdW-DF2": {"apart": {"H2O*": "no bond to the slab", "I*": "I to 3 Cu", "HI*": "I to 1 Cu", "OH*": "O to 3 Cu"}, "along_the_path": {"before": {"eV_against_the_top_on_the_structures_mesh": -1.64, "parting_O1–H2_Å": 0.98, "forming_H2–I4_Å": 2.8, "bonded": "I to 3 Cu"}, "top": {"eV_against_the_top_on_the_structures_mesh": 0.0, "parting_O1–H2_Å": 2.42, "forming_H2–I4_Å": 1.64, "bonded": "O to 3 Cu; I to 1 Cu"}, "after": {"eV_against_the_top_on_the_structures_mesh": -0.07, "parting_O1–H2_Å": 4.24, "forming_H2–I4_Å": 1.66, "bonded": "O to 3 Cu; I to 1 Cu"}}, "at_the_top": {"bonds_to_the_slab_Å": {"O1–Cu(s)": [2.04, 2.06, 2.08], "I4–Cu(s)": [2.87]}, "own_bonds_Å": {"O1–H3": 0.97, "H2–I4": 1.64}, "bader_charge_e": -0.51, "bader_charges_e": {"O1": -1.15, "H2": -0.03, "H3": 0.55, "I4": 0.12}, "work_function_eV": {"clean": 5.02, "with_it": 4.21}, "d_band_centre_of_the_bonded_atoms_when_clean_eV": -2.44, "largest_move_of_a_slab_atom_Å": 0.11, "wavenumbers_cm-1": "216i 11 27 36 125 159 224 322 444 507 2102 3621", "structure_Å": "O1 0.00 0.00 1.39; H2 -1.27 -1.34 2.95; H3 0.25 0.24 2.30; I4 -2.82 -1.86 2.86; Cu(s) -1.37 0.77 0.06; Cu(s) 0.00 -1.59 0.05; Cu(s) 1.32 0.76 0.02; Cu(s) -2.62 -1.52 0.02"}}, "run_times": ["a search for a fragment's poses with the learned potential PET-MAD (67 atoms): 87 s on 16 vCPUs (AMD EPYC).", "a search for a step's saddles with the learned potential PET-MAD (68 atoms): 1,745 s on 16 vCPUs (AMD EPYC).", "rev-vdW-DF2 search for a saddle and its ends in our DFT code, with the learned potential PET-MAD choosing the steps, 2 runs (68 atoms): 594 to 1,362 s each on 16 vCPUs (AMD EPYC, Intel Xeon).", "rev-vdW-DF2 relaxation of a slab in our DFT code (64 atoms): 33 s on 16 vCPUs (AMD EPYC).", "rev-vdW-DF2 single point on a slab in our DFT code, with a search for lower electronic states, 3 runs (64 to 68 atoms): 61 to 627 s each on 16 vCPUs (AMD EPYC, Intel Xeon).", "r²SCAN+rVV10 single point on a slab in our DFT code, with a search for lower electronic states, 2 runs (64 to 68 atoms): 156 to 204 s each on 16 vCPUs (AMD EPYC).", "optB88-vdW single point on a slab in our DFT code, with a search for lower electronic states, 2 runs (64 to 68 atoms): 51 to 136 s each on 16 vCPUs (AMD EPYC, Intel Xeon).", "RPBE single point on a slab in our DFT code, with a search for lower electronic states, 2 runs (64 to 68 atoms): 42 to 47 s each on 16 vCPUs (AMD EPYC).", "searches for saddles and their ends with a learned potential, and not DFT (68 atoms): 26 s on one shared H100.", "rev-vdW-DF2 force constants of an adsorbate by finite differences in our DFT code (68 atoms): 269 s on 16 vCPUs (AMD EPYC)."]}